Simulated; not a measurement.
{"formula": "Hf2ZrPd3", "space_group": "P4/mmm", "property": "electric field gradients and quadrupole couplings", "method": {"name": "r²SCAN", "program": "our DFT code", "known_error": "In our tests on 74 crystals, none a known magnet or with a U, 83 quadrupole couplings lay typically 10% from the measured ones, but small ones can be far off, and in four salts with nearly degenerate d orbitals Fe's Mössbauer splittings were mostly 1.6 to 3 times too large."}, "notes": ["The gradients are for atoms at rest. Vzz is the tensor's principal value of largest size. A coupling is the size of eQVzz/h, for the isotope's tabulated quadrupole moment Q (Stone, IAEA, INDC(NDS)-0833, 2021). A site's number counts its element's sites in the structure's order.", "Spin–orbit coupling is left out, which can move the gradients at and beside Hf. In our tests it moved some heavy elements' by next to nothing, and Bi's in Bi₂Se₃ by over half.", "The gradients are those of the magnetic state, whose order, uneven filling of the orbitals or slight distortion can give a site a gradient or an asymmetry that the structure's symmetry forbids. Where it makes a site's atoms differ, the largest is given. An NQR line leaves out the hyperfine field of that order, which would split it."], "caution": "Some of these results are doubtful; see the notes after them.", "values": {"sites": {"Hf": {"Vzz_1e21_V_per_m2": 4.36, "asymmetry": 0.0, "Vzz_axis": "along c", "isotope": "177Hf", "quadrupole_coupling_size_MHz": 356, "highest_NQR_line_MHz": 76.2}, "Zr": {"Vzz_1e21_V_per_m2": -1.63, "asymmetry": 0.0, "isotope": "91Zr", "quadrupole_coupling_size_MHz": 6.94, "highest_NQR_line_MHz": 2.08}, "Pd1": {"Vzz_1e21_V_per_m2": -3.1, "asymmetry": 0.0, "isotope": "105Pd", "quadrupole_coupling_size_MHz": 49.5, "highest_NQR_line_MHz": 14.8}, "Pd2": {"Vzz_1e21_V_per_m2": -2.12, "asymmetry": 0.0, "isotope": "105Pd", "quadrupole_coupling_size_MHz": 33.9, "highest_NQR_line_MHz": 10.2}}}, "structure": {"cell": {"a": 3.327, "c": 9.988}, "sites": [["Hf", "2g", 0, 0, 0.3345], ["Zr", "1a", 0, 0, 0], ["Pd", "1d", 0.5, 0.5, 0.5], ["Pd", "2h", 0.5, 0.5, 0.1898]], "relaxed_in": "r²SCAN", "starting_structure": "a calculated one from the Alexandria database"}, "ground_state": {"method": "r²SCAN", "program": "our DFT code", "energy_above_hull_meV_per_atom": 75, "magnetic_order": "ferromagnetic", "kind_of_order_is_decided_in_this_method": false}, "notes_on_the_results": {"notes": ["The gradient at Pd1 and Pd2 is what is left of large parts that cancel. In our repeats of gradients over 0.3 × 10²¹ V/m² that passed our other checks, our DFT code's and VASP's sizes differed by over a quarter at 3 of 36 sites of Pd and 12 of 55 of Pt.", "At Zr, Pd1 and Pd2, a coarser mesh of k-points may change the gradient by up to a quarter, or by 0.04 × 10²¹ V/m² where it is small.", "The remaining notes are on the crystal's structure and ground state.", "The magnetic order is undecided, since the lowest states are too close to rank with confidence. DFT often gives a metal weak moments that the real one lacks, so this one's may not be real."]}, "run_times": {"this_property": ["Our DFT code, r²SCAN single point with electric field gradients, 2 runs (6 atoms, spin-polarised): 32 s (1,800 k-points) and 48 s (3,610 k-points) on 16 vCPUs (AMD EPYC)."]}}